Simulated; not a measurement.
{"formula": "Ti3TaO8", "space_group": "P1", "property": "band gap", "method": {"name": "HSE06, without phonons or spin–orbit coupling, but for the values that name the coupling", "program": "dft", "known_error": "In our tests on seven magnetic oxides of Ti or V, HSE06's gap was 0.9 to 2.2 eV wider than the measured one."}, "notes": ["Whether the gap is direct is judged in the zone of the magnetic cell, which is twice as large as the crystal's primitive cell and folds its bands.", "HSE06 can hold up moments and open a false gap in a compound that is really a metal, as many with one d electron or a mixed valence are.", "That is with the moments along c, and is only an estimate, since a magnet's band edges may be other states in the two methods.", "The remaining notes are on the crystal's structure and ground state.", "The crystal's structure is within 0.1 Å of space group P2.", "r²SCAN+U can choose the wrong magnetic order, or give one to a crystal that really has none.", "A U can give moments to a compound with one d electron that really has none, as it does the metal SrVO₃, and VO₂, whose ions really pair.", "With a U, an order of the d orbitals can distort a crystal far more than it really does."], "caution": "The crystal's structure or ground state is in some doubt; see the notes after the results.", "values": {"band_gap_eV": 1.49, "gap_type": "indirect, but nearly direct", "least_direct_gap_eV": 1.5, "band_gap_with_spin_orbit_eV": 1.48, "sizes_of_the_largest_moments_within_atomic_spheres_μB": {"Ti": 0.66}}, "structure": {"cell": {"a": 4.62, "b": 5.01, "c": 5.576, "alpha": 90.47, "beta": 90.28, "gamma": 90.18}, "sites": [["Ti", "1a", 0, 0, 0], ["Ti", "1a", 0.0027, 0.4872, 0.6712], ["Ti", "1a", 0.4985, 0.498, 0.155], ["Ta", "1a", 0.5053, 0.9932, 0.5007], ["O", "1a", 0.2336, 0.6601, 0.9481], ["O", "1a", 0.2402, 0.1475, 0.7196], ["O", "1a", 0.2751, 0.1636, 0.2097], ["O", "1a", 0.2889, 0.6658, 0.4364], ["O", "1a", 0.7277, 0.3238, 0.4442], ["O", "1a", 0.7365, 0.8236, 0.206], ["O", "1a", 0.7732, 0.3174, 0.9574], ["O", "1a", 0.7787, 0.8385, 0.7122]], "relaxed_in": "r²SCAN+U (U = 1.4 eV on Ti)", "starting_structure": "a guess, made by putting other elements into another crystal's structure, and relaxing or resizing it with learned potentials"}, "ground_state": {"method": "r²SCAN+U", "program": "dft", "energy_above_hull_meV_per_atom": 11, "band_gap_eV": 0.77, "band_gap_with_spin_orbit_eV": 0.76, "magnetic_order": "antiferromagnetic", "kind_of_order_is_decided_in_this_method": false}, "notes_on_the_results": {"notes": ["The gap with spin–orbit coupling is HSE06's, less the 0.01 eV that the coupling takes from the gap in r²SCAN+U on this structure.", "The remaining notes are on the crystal's structure and ground state.", "The crystal's relaxation began in space group P2 with 12 atoms in the primitive cell, and didn't keep that symmetry.", "The magnetic order is undecided, since the lowest states are too close to rank with confidence.", "The gap depends on the order: in r²SCAN+U and on the same k-points, another state, with a net moment of 1.0 μB per formula unit, has a gap that is 0.16 eV narrower."]}, "run_times": {"this_property": ["HSE06 single point with band energies (24 atoms, 36 k-points, bands at 5 k-points, spin-polarised): 10 min on 16 vCPUs (AMD EPYC)."]}}